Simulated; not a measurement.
{"formula": "Cs2Ga2TeS3", "space_group": "Cm", "property": "effective masses", "method": {"name": "r²SCAN+rVV10 without spin–orbit coupling or phonons, as the bare bands' conductivity masses, averaged over each edge's carriers at 300 K", "program": "The DFT code and BoltzTraP2 26.3.1", "known_error": "In our tests against HSE06 with spin–orbit coupling, r²SCAN's mean masses were 8% off for the electrons of 12 semiconductors and 13% off for the holes of nine, which were mostly too light."}, "notes": ["A carrier's mass is the harmonic mean over directions.", "The distance to the next band is the least at one k-point, among the states within 0.1 eV of the edge.", "Spin–orbit coupling on its heavy atoms can change the masses markedly.", "Coordinates of k are in the reciprocal axes of the conventional cell.", "The remaining notes are on the crystal's structure and ground state.", "The gap in r²SCAN+rVV10 is typically 20 to 30% too narrow, by our tests.", "With spin–orbit coupling a gap in r²SCAN+rVV10 is usually too narrow, so it needn't be nearer the real one than the gap without."], "values": {"electron_mass_mₑ": 0.87, "electron_masses_by_direction_mₑ": {"at 9° from c": 0.53, "along b": 1.2, "at 9° from the normal to the bc plane": 1.4}, "electron_density_of_states_mass_mₑ": 2.0, "effective_density_of_conduction_states_at_300_K_per_cm3": 7.1e+19, "conduction_bottom_at": "near k = (0.5, 0.98, −0.34)", "distance_to_the_next_conduction_band_eV": 0.64, "hole_mass_mₑ": 0.98, "hole_masses_by_direction_mₑ": {"at 20° from the normal to the bc plane": 0.44, "along b": 2.5, "at 20° from c": 2.7}, "hole_density_of_states_mass_mₑ": 2.2, "effective_density_of_valence_states_at_300_K_per_cm3": 8.1e+19, "valence_top_at": "Γ", "distance_to_the_next_valence_band_eV": 0.0}, "structure": {"cell": {"a": 8.707, "b": 11.965, "c": 6.106, "beta": 124.24}, "sites": [["Cs", "4b", 0, 0.1956, 0], ["Ga", "2a", 0.4966, 0, 0.7075], ["Ga", "2a", 0.5035, 0, 0.2259], ["Te", "2a", 0.208, 0, 0.7352], ["S", "2a", 0.7298, 0, 0.1444], ["S", "4b", 0.0115, 0.3543, 0.4779]], "relaxed_in": "r²SCAN+rVV10", "starting_structure": "a calculated one from the Open Quantum Materials Database"}, "ground_state": {"method": "r²SCAN+rVV10", "program": "dft", "energy_above_hull_meV_per_atom": 37, "magnetic_order": "none"}, "notes_on_the_results": {"notes": ["The remaining notes are on the crystal's structure and ground state.", "The crystal's relaxation began in space group P1 with 8 atoms in the primitive cell, and ended within 0.03 Å of the higher symmetry of space group Cm."]}, "run_times": {"this_property": ["r²SCAN+rVV10 single point with band energies, 5 runs (8 atoms, 36 k-points): from 5 s (bands at 128 k-points) to 18 s (bands at 269 k-points) on 16 vCPUs, summing to 51 s.", "r²SCAN+rVV10 single point with band energies (8 atoms, 36 k-points, bands at 1 k-point): 11 s on 4 vCPUs (Intel Xeon).", "BoltzTraP2, band interpolation and Boltzmann transport (8 atoms, 4 bands, 649 irreducible k-points): 9 s on 4 vCPUs (AMD EPYC).", "Together these used 15 vCPU-minutes."]}}